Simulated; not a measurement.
{"formula": "La2NiO3F2", "space_group": "Cccm", "property": "surface energy and band edges", "of": {"face": "(1 1 0)", "termination": "half a plane of Ni, with F at 0.25 Å beneath it as cut"}, "method": {"name": "r²SCAN+U (U = 2.4 eV on Ni) on a slab, with HSE06 for the band edges that are marked so", "program": "dft", "known_error": "Magnets with a gap are untested, and on ten faces of other crystals ionisation energies were on average 0.8 eV too low in r²SCAN and 0.4 eV off in HSE06, and up to 1.7 and 1.1 too low. No slab in those tests had a U."}, "notes": ["The slab was started in the crystal's magnetic order, and no other was tried at the face.", "The band edges are the crystal's own, and leave out the face's states in the gap.", "The moments are sizes, for each element's outermost atoms, however deep those lie. Each is within a sphere whose radius is about 0.4 of its atom's shortest bond, so a change in that bond at the face changes the value by that alone.", "The cut leaves half of one plane on each side, and a face that ends in a whole plane can have very different values.", "The cut breaks 10.0 La–F (2.46 Å), 10.0 La–O (3.05 Å), 5.0 Ni–O (2.05 Å) and 2.5 Ni–F (2.17 Å) bonds per nm², for the two new faces together.", "With a U, the d or f electrons at a face may have several states, and no other was sought.", "The slab is bare and stoichiometric. A learned potential (PET-OMat) chose its cut and starting positions, from which r²SCAN+U relaxed it, with its middle held. A reconstruction may have been missed.", "The remaining notes are on the crystal's structure and ground state.", "In our tests on oxides of divalent Mn or Ni, the gap in r²SCAN with a U was mostly too narrow, by up to 1.8 eV.", "r²SCAN+U can choose the wrong magnetic order, or give one to a crystal that really has none."], "caution": "Some of these results are doubtful; see the notes after them.", "values": {"surface_energy_J_per_m2": 1.13, "ionisation_energy_eV": 4.63, "electron_affinity_eV": 1.38, "ionisation_energy_hse06_eV": 5.13, "electron_affinity_hse06_eV": 0.74, "gap_at_face_eV": 2.33, "empty_surface_states_below_conduction_bottom_eV": 0.91, "tensile_surface_stress_averaged_over_directions_N_per_m": 1.1, "outer_atoms_move_out_from_slab_middle_A": {"Ni": -0.3}, "moment_within_spheres_of_topmost_atoms_μB": {"Ni": 1.49}, "their_moment_within_spheres_in_the_crystal_μB": {"Ni": 1.67}}, "structure": {"cell": {"a": 5.802, "b": 12.98, "c": 5.65}, "sites": [["La", "8l", 0.2153, 0.8912, 0], ["Ni", "4e", 0.25, 0.25, 0], ["O", "4a", 0, 0, 0.25], ["O", "8h", 0, 0.2265, 0.25], ["F", "8l", 0.1381, 0.4094, 0]], "relaxed_in": "r²SCAN+U (U = 2.4 eV on Ni)", "starting_structure": "a calculated one from the Open Quantum Materials Database", "slab": {"atoms": 96, "thickness_A": 15.9, "surface_cell": {"a": 7.11, "b": 11.3, "gamma": 90.0}}}, "ground_state": {"method": "r²SCAN+U", "program": "dft", "energy_above_hull_meV_per_atom": 108, "magnetic_order": "antiferromagnetic"}, "notes_on_the_results": {"notes": ["Those differ slightly, which adds to the error of any difference between the runs, and can by itself fail a check.", "Another cut of this face gives 1.11 J/m², as the mean of its two sides."]}, "run_times": {"this_property": ["The learned potential PET-OMat, first guess at the structure, which DFT may not use (16 atoms): 8 s on 4 vCPUs (AMD EPYC).", "The learned potential PET-OMat, screening and relaxations of candidate slabs, 3 runs (at most 96 atoms): from 92 s (1 face) to 9.5 min (13 faces) on 16 vCPUs (AMD EPYC), summing to 16 min.", "r²SCAN+U relaxation in a fixed cell, 3 runs (spin-polarised, cell with vacuum): from 6 s (64 atoms, 6 k-points, 5 steps) to 8 s (96 atoms, 4 k-points, 6 steps) on one H100 GPU, summing to 20 s.", "r²SCAN+U single point, 3 runs (spin-polarised): from 37 s (16 atoms, 81 k-points) to 3.2 min (64 atoms, 4 k-points, cell with vacuum) on 4 vCPUs, summing to 6.4 min.", "r²SCAN+U single point, 2 runs (spin-polarised, cell with vacuum): 5 s (64 atoms, 8 k-points) and 6 s (96 atoms, 9 k-points) on one H100 GPU.", "r²SCAN+U single point (32 atoms, 32 k-points, spin-polarised): 21 s on 16 vCPUs (AMD EPYC).", "r²SCAN+U single point with band energies, 4 runs (spin-polarised, cell with vacuum): from 2.2 min (48 atoms, 12 k-points, bands at 22 k-points) to 3.5 min (96 atoms, 6 k-points, bands at 14 k-points) on 16 vCPUs (AMD EPYC), summing to 12 min.", "HSE06 single point with band energies (16 atoms, 36 k-points, bands at 3 k-points, spin-polarised): 45 s on 16 vCPUs (AMD EPYC).", "r²SCAN+U single point with band energies (16 atoms, 36 k-points, bands at 1 k-point, spin-polarised): 51 s on 4 vCPUs (AMD EPYC 7R43).", "HSE06 single point (64 atoms, 4 k-points, spin-polarised, cell with vacuum): 97 min on 32 vCPUs (AMD EPYC).", "r²SCAN+U relaxation in a fixed cell, 5 runs (spin-polarised, cell with vacuum): from 36 s (32 atoms, 9 k-points, 5 steps) to 2.9 min (96 atoms, 6 k-points, 6 steps) on 16 vCPUs (AMD EPYC), summing to 9.1 min.", "r²SCAN+U single point, 9 runs (spin-polarised): from 15 s (32 atoms, 30 k-points) to 1.7 min (96 atoms, 8 k-points, cell with vacuum) on 16 vCPUs (AMD EPYC), summing to 8.5 min.", "r²SCAN+U single point, 2 runs (spin-polarised): 26 s (16 atoms, 60 k-points) and 91 s (32 atoms, 6 k-points, cell with vacuum) on 4 vCPUs (AMD EPYC).", "HSE06 single point, 3 runs (spin-polarised, cell with vacuum): from 1.9 min (32 atoms, 6 k-points) to 7.8 min (64 atoms, 6 k-points) on 16 vCPUs (AMD EPYC), summing to 14 min.", "Together these used 69 vCPU-hours and 31 s of an H100.", "These runs were for 4 cuts of its faces together."]}}